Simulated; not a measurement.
{"material": "amorphous Zn₇₄In₂₆ oxide", "family": "amorphous oxide semiconductors", "design": {"base": "Zn", "second": "In", "second_percent": 26, "third": null, "third_percent": 0, "fourth": null, "fourth_percent": 0}, "nominal_atomic_percent": {"In": 12.21, "O": 53.05, "Zn": 34.74}, "method": "One cell of this glass, which learned potentials quenched from the melt and DFT then relaxed. One cell's values scatter about the glass's. Springs kept the hot anions from pairing. So fast a quench leaves more disorder than a real glass has, and the composition may really crystallise or unmix. VASP then calculated the cells in r²SCAN+rVV10 at one k-point, without spin. A cell counts as relaxed if no force is over 0.15 eV/Å. A learned potential proposes how the ions follow a strain or a field, and directions in which it slides are pinned. That can leave one cell's modulus a fifth too high. The moduli are Voigt's averages, an upper bound. Neighbours are counted within 1.32 times the cation's usual distance to its three nearest anions, and their means are over the cations. The mean bond length averages each kind of bond's median. The formation energy is from the elements' crystals and molecules, whose runs had their own cutoff and k-meshes, with no correction. The electrons' responses are plain r²SCAN's. ε∞ is from our DFT code, by perturbation theory on a 3×3×3 mesh, with the cells as VASP had relaxed them. The ions' part of κ is VASP's, with Born charges from a finite field at one k-point. The spectrum is VASP's, of independent electrons on a 3×3×3 mesh, with the empty bands raised by HSE06's shift. Tauc's line is fitted where α is 30,000 to 200,000 per cm, and no gap is given where it ends well below the cells' lowest transitions. The index is at 633 nm, from our DFT code's ε∞, with that spectrum's dispersion.", "check_against_measurements": {"summary": "Against measurements on dense films and bulk glasses of oxides and oxynitrides, this method's mean error, and its root-mean-square error in a change, were: density 1% low and 5% (45 cases); Young's modulus 18% low and 21% (29 cases); index 1% high and 3% (34 cases); dielectric constant κ 3% low and 37% (76 cases); Tauc gap 13% low and 23% (31 cases, and 1 with no value). Over amorphous materials of all sorts, they were 1% high and 2% for 50 bond lengths, and 1% high and 13% for 53 coordination numbers. No formation energy or thermal conductivity was compared. Those cases had ε∞ from VASP's finite field at one k-point, so the index and κ with our DFT code's ε∞ haven't been compared with measurements.", "properties": {"density": {"bar": "met", "least_change_taken_as_resolved": "12%"}, "Young's modulus": {"bar": "missed, with an error in a change of 21% (23% among films), against a bar of 11% and 64% for predicting no change", "least_change_taken_as_resolved": "26%"}, "refractive index": {"bar": "missed, with an error in a change of 4.1% among films, against a bar of 3.5% and 19% for predicting no change", "least_change_taken_as_resolved": "7%"}, "dielectric constant κ": {"bar": "missed, with an error in a change of 37% (45% among films), against a bar of 15% and 90% for predicting no change", "least_change_taken_as_resolved": "57%"}, "mean bond length": {"bar": "missed, with an error in a change of 2.7% among films, against a bar of 2% and 22% for predicting no change", "least_change_taken_as_resolved": "4%"}, "mean coordination number": {"bar": "missed, with an error in a change of 13% (15% among films), against a bar of 10% and 69% for predicting no change", "least_change_taken_as_resolved": "17%"}}}, "atoms_in_the_cell": {"In": 12, "O": 52, "Zn": 34}, "density_g_per_cm3": 5.895, "youngs_modulus_gpa": 94.949, "mean_coordination": 4.413, "mean_bond_length_angstrom": 2.036, "formation_energy_ev_per_atom": -1.597, "static_dielectric_constant": 13.291, "refractive_index": 2.208, "bulk_modulus_gpa": 104.872, "shear_modulus_gpa": 35.19, "electronic_dielectric_constant": 4.43, "hse06_gap_between_levels_at_gamma_ev": 2.285, "failures": [], "structure_from_the_learned_potential": {"cubic_cell_side_angstrom": 10.803, "positions_angstrom": {"In": [[0.842, 10.699, 8.656], [0.658, 6.329, 3.902], [5.316, 8.629, 10.698], [2.818, 2.828, 0.124], [5.604, 3.576, 8.908], [3.649, 7.54, 5.026], [5.493, 4.324, 5.61], [6.513, 9.861, 4.995], [9.675, 1.258, 3.261], [4.124, 9.743, 8.054], [2.345, 5.547, 7.386], [8.205, 6.486, 0.831]], "O": [[0.465, 2.118, 2.21], [9.066, 1.936, 10.474], [6.502, 3.317, 0.165], [0.873, 6.35, 8.749], [0.752, 8.997, 9.997], [1.557, 6.718, 5.736], [0.001, 7.778, 2.626], [8.445, 8.94, 5.169], [5.663, 0.635, 3.688], [5.014, 8.877, 1.985], [6.648, 10.475, 0.344], [6.7, 5.705, 2.4], [9.595, 3.836, 7.598], [1.458, 1.063, 10.324], [2.926, 8.046, 7.722], [10.343, 2.624, 4.942], [7.972, 8.205, 2.2], [8.814, 8.155, 10.287], [9.481, 5.821, 4.792], [3.424, 7.425, 0.141], [10.675, 9.241, 7.327], [10.24, 1.057, 7.572], [2.926, 6.775, 3.236], [9.329, 4.885, 1.907], [7.74, 0.752, 5.588], [7.387, 3.809, 4.882], [2.52, 1.298, 4.294], [4.213, 5.874, 6.156], [5.127, 10.596, 6.443], [2.035, 9.729, 1.932], [3.967, 10.051, 10.043], [8.735, 7.011, 7.748], [1.1, 3.987, 0.024], [1.433, 4.493, 3.289], [3.916, 4.427, 1.073], [8.058, 2.263, 2.479], [4.938, 2.682, 6.72], [2.558, 0.377, 7.478], [7.021, 1.929, 8.568], [5.72, 8.323, 8.399], [5.663, 7.997, 4.689], [10.501, 10.463, 4.315], [8.899, 5.069, 10.118], [1.912, 3.548, 6.977], [3.894, 1.396, 1.453], [6.297, 6.745, 10.547], [4.008, 5.271, 8.829], [4.731, 3.742, 3.632], [2.567, 9.34, 5.077], [4.009, 2.359, 9.352], [9.843, 10.468, 1.543], [6.503, 5.009, 7.602]], "Zn": [[10.245, 7.887, 8.809], [0.26, 4.037, 1.732], [8.31, 9.59, 0.779], [2.168, 7.688, 9.554], [1.398, 8.533, 6.488], [9.42, 8.878, 3.419], [10.632, 1.237, 0.538], [8.819, 7.246, 5.895], [8.963, 2.197, 8.549], [5.741, 4.075, 1.803], [10.776, 4.913, 9.646], [8.174, 4.973, 3.458], [2.796, 0.007, 0.53], [9.561, 10.52, 6.115], [1.27, 2.726, 4.054], [8.455, 3.494, 0.715], [4.425, 5.815, 10.652], [0.293, 2.616, 6.8], [8.303, 5.166, 8.274], [5.171, 6.535, 7.841], [3.379, 0.269, 5.65], [7.441, 7.774, 8.976], [9.182, 4.029, 5.693], [3.194, 2.282, 7.628], [0.366, 9.009, 1.122], [6.23, 7.574, 2.873], [6.357, 1.335, 6.881], [3.153, 8.15, 1.935], [7.046, 1.421, 10.506], [7.049, 1.998, 4.097], [5.417, 0.037, 1.843], [1.55, 10.363, 3.678], [4.082, 1.916, 3.321], [3.294, 4.926, 2.846]]}}, "structure_relaxed_by_dft": {"cubic_cell_side_angstrom": 10.768, "positions_angstrom": {"In": [[0.839, 10.65, 8.624], [0.649, 6.308, 3.871], [5.299, 8.599, 10.672], [2.802, 2.814, 0.12], [5.576, 3.565, 8.88], [3.632, 7.523, 5.021], [5.483, 4.32, 5.592], [6.493, 9.829, 4.964], [9.64, 1.267, 3.26], [4.111, 9.705, 8.018], [2.33, 5.53, 7.345], [8.196, 6.475, 0.843]], "O": [[0.47, 2.115, 2.206], [9.03, 1.925, 10.456], [6.474, 3.304, 0.155], [0.87, 6.314, 8.711], [0.766, 8.961, 9.958], [1.525, 6.695, 5.71], [10.746, 7.731, 2.58], [8.411, 8.914, 5.144], [5.653, 0.635, 3.674], [4.988, 8.853, 1.991], [6.615, 10.431, 0.329], [6.681, 5.679, 2.394], [9.64, 3.861, 7.639], [1.453, 1.058, 10.276], [2.919, 8.004, 7.678], [10.296, 2.618, 4.939], [7.929, 8.187, 2.199], [8.802, 8.136, 10.27], [9.462, 5.804, 4.787], [3.42, 7.397, 0.149], [10.616, 9.201, 7.306], [10.199, 1.049, 7.567], [2.911, 6.752, 3.234], [9.315, 4.887, 1.916], [7.732, 0.752, 5.56], [7.387, 3.81, 4.903], [2.506, 1.307, 4.29], [4.188, 5.848, 6.13], [5.119, 10.559, 6.417], [2.015, 9.705, 1.926], [3.964, 10.019, 10.003], [8.7, 6.98, 7.735], [1.08, 3.952, 10.74], [1.432, 4.481, 3.262], [3.894, 4.4, 1.074], [8.025, 2.267, 2.471], [4.924, 2.672, 6.688], [2.544, 0.368, 7.45], [7.007, 1.94, 8.534], [5.705, 8.302, 8.367], [5.646, 7.961, 4.698], [10.462, 10.437, 4.31], [8.855, 5.054, 10.097], [1.922, 3.536, 6.897], [3.879, 1.396, 1.443], [6.287, 6.723, 10.517], [3.986, 5.244, 8.799], [4.741, 3.725, 3.624], [2.556, 9.316, 5.054], [3.994, 2.341, 9.319], [9.807, 10.438, 1.565], [6.471, 4.996, 7.567]], "Zn": [[10.217, 7.838, 8.79], [0.269, 4.036, 1.692], [8.281, 9.578, 0.784], [2.165, 7.625, 9.526], [1.368, 8.509, 6.451], [9.393, 8.862, 3.399], [10.605, 1.231, 0.539], [8.804, 7.236, 5.888], [8.944, 2.2, 8.538], [5.727, 4.047, 1.797], [10.71, 4.812, 9.498], [8.15, 4.958, 3.464], [2.782, 10.762, 0.519], [9.517, 10.487, 6.101], [1.266, 2.743, 4.059], [8.425, 3.493, 0.722], [4.417, 5.784, 10.623], [0.318, 2.571, 6.783], [8.249, 5.144, 8.263], [5.146, 6.525, 7.808], [3.378, 0.275, 5.625], [7.42, 7.753, 8.963], [9.184, 4.04, 5.718], [3.185, 2.267, 7.592], [0.359, 8.97, 1.103], [6.196, 7.536, 2.876], [6.345, 1.331, 6.853], [3.127, 8.127, 1.938], [7.013, 1.411, 10.466], [7.015, 2.02, 4.095], [5.39, 0.043, 1.833], [1.539, 10.352, 3.664], [4.06, 1.914, 3.308], [3.302, 4.913, 2.848]]}}, "run_times": ["r²SCAN response to a field in our DFT code, 4 runs (98 to 100 atoms): 28 to 38 s each on one H100."]}